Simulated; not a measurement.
{"formula": "Na2CdAcF8", "space_group": "Pmmm", "property": "band gap", "method": {"name": "HSE06, without phonons or spin–orbit coupling", "program": "dft", "known_error": "In our tests HSE06 left no gap in two magnets that are measured to have one of about 1 eV or more."}, "notes": ["The calculation keeps the crystal's symmetry, so it could miss a gap that needs orbitals or charges to order, or atoms to pair.", "The remaining notes are on the crystal's structure and ground state.", "r²SCAN can give a metal moments that are too large, or that the real one lacks, and can choose the wrong order."], "caution": "The crystal's structure or ground state is in some doubt; see the notes after the results.", "structure": {"cell": {"a": 4.149, "b": 5.402, "c": 7.789}, "sites": [["Na", "2q", 0, 0, 0.2373], ["Cd", "1f", 0.5, 0.5, 0], ["Ac", "1h", 0.5, 0.5, 0.5], ["F", "2m", 0, 0.2826, 0], ["F", "2n", 0, 0.2461, 0.5], ["F", "4v", 0.5, 0.2496, 0.2305]], "relaxed_in": "r²SCAN", "starting_structure": "a calculated one from the Alexandria database"}, "values": {"band_gap_eV": 0.0, "sizes_of_the_largest_moments_within_atomic_spheres_μB": {"F": 0.48}}, "ground_state": {"method": "r²SCAN", "program": "dft", "energy_above_hull_meV_per_atom": 85, "band_gap_eV": 0.0, "band_gap_with_spin_orbit_eV": 0.0, "magnetic_order": "ferromagnetic"}, "notes_on_the_results": {"notes": ["The bands touch, cross or nearly do, so any gap is under 0.05 eV.", "The band edges aren't followed once the gap has closed, so how far the bands overlap or have crossed is unknown.", "It isn't counted as a half-metal in HSE06: the majority spin has a gap of 6.81 eV, but the Fermi level lies at or beyond its lower edge.", "The remaining notes are on the crystal's structure and ground state.", "The ground state's Fermi level lies about 0.4 eV below a gap of about 5.5 eV, with 1 hole between them for every 12 atoms. The crystal's carriers and moments are those of holes in its anions' p bands. A functional without exact exchange spreads such holes too far, and so can a hybrid on the same symmetric structure. A real crystal would probably trap them, on single anions or in bonds between two, and not be a magnetic metal."]}, "run_times": {"this_property": ["HSE06 single point with band energies (12 atoms, 108 k-points, bands at 8 k-points, spin-polarised): 70 s on 32 vCPUs (Intel Xeon)."]}}